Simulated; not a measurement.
{"formula": "Rb3LuV2O8", "space_group": "P-3m1", "property": "effective masses", "method": {"name": "r²SCAN without spin–orbit coupling or phonons, as the bare bands' conductivity masses, averaged over each edge's carriers at 300 K", "program": "The DFT code and BoltzTraP2 26.3.1", "known_error": "We have no test on bands as narrow as its holes', whose masses depend strongly on the functional, and whose real carriers often hop as small polarons, while in our tests the electrons' masses of 12 semiconductors were 8% off HSE06's."}, "notes": ["A carrier's mass is the harmonic mean over directions.", "The distance to the next band is the least at one k-point, among the states within 0.1 eV of the edge.", "r²SCAN puts lutetium's filled 4f level too high, so it may form the valence top here or mix into it, where a real crystal's doesn't.", "The remaining notes are on the crystal's structure and ground state.", "In a chromate or an alkali metal's vanadate, the gap in r²SCAN can be too wide, as four were by 15 to 23% in our tests."], "caution": "Some of these results are doubtful; see the notes after them.", "values": {"electron_mass_mₑ": 1.7, "electron_masses_by_direction_mₑ": {"in the ab plane": 1.4, "along c": 3.2}, "electron_density_of_states_mass_mₑ": 2.7, "effective_density_of_conduction_states_at_300_K_per_cm3": 1.1e+20, "conduction_bottom_at": "Γ", "distance_to_the_next_conduction_band_eV": 0.0, "hole_mass_mₑ": 6.1, "hole_masses_by_direction_mₑ": {"in the ab plane": 8.1, "along c": 4.0}, "hole_density_of_states_mass_mₑ": 15, "effective_density_of_valence_states_at_300_K_per_cm3": 1.5e+21, "valence_top_at": "M", "distance_to_the_next_valence_band_eV": 0.0}, "structure": {"cell": {"a": 5.946, "c": 7.829}, "sites": [["Rb", "1a", 0, 0, 0], ["Rb", "2d", "1/3", "2/3", 0.2988], ["Lu", "1b", 0, 0, 0.5], ["V", "2d", "1/3", "2/3", 0.7392], ["O", "2d", "1/3", "2/3", 0.9497], ["O", "6i", 0.1744, 0.8256, 0.6648]], "relaxed_in": "r²SCAN", "starting_structure": "a calculated one, made by putting other elements into a structure from the Materials Project or the Crystallography Open Database and relaxing it with the learned potential PET-OMat"}, "ground_state": {"method": "r²SCAN", "program": "dft", "energy_above_hull_meV_per_atom": 0, "magnetic_order": "none"}, "notes_on_the_results": {"notes": ["Two bands meet at the conduction bottom, to within 5 meV.", "With spin–orbit coupling the valence top is at K, so the holes' masses may differ from these."]}, "run_times": {"this_property": ["r²SCAN single point with band energies, 2 runs (14 atoms, 36 k-points): 6 s (bands at 1 k-point) and 13 s (bands at 38 k-points) on 4 vCPUs (Intel Xeon).", "r²SCAN single point with band energies, 4 runs (14 atoms, 36 k-points): from 12 s (bands at 253 k-points) to 29 s (bands at 320 k-points) on 16 vCPUs (Intel Xeon), summing to 71 s.", "BoltzTraP2, band interpolation and Boltzmann transport (14 atoms, 9 bands, 484 irreducible k-points): 6 s on 4 vCPUs (AMD EPYC).", "Together these used 21 vCPU-minutes."]}}